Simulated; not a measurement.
{"formula": "Co2Ni", "space_group": "C2/m", "property": "magnetocrystalline anisotropy and orbital moments", "method": {"name": "r²SCAN with spin–orbit coupling, in the projected form, by second variation, summed by tetrahedra, without the spins' canting", "program": "dft", "known_error": "On 20 ferromagnetic metals in our tests, given their measured structures and orders, it had the measured easy direction for 16 and the anisotropy constant within a factor of two for 10, but another order can reverse its sign. r²SCAN has no unique form for spins that can tilt. On 60 random magnets with small cells, in the DFT code but with smearing, older PAW data and coarser k-meshes, the spin–orbit part in its multicollinear form, which we trust less, differed from the projected form's by a median of 21%, and had the other sign for 6."}, "notes": ["The anisotropy field is 2K/M, the magnetic hardness is √(K/μ₀M²), and the bound on the energy product is for a coercivity as large as that field.", "The anisotropy is for 0 K, and includes the dipolar energy. We haven't tested the orbital moments against measurements.", "An element's sites are numbered as they come in the structure.", "The remaining notes are on the crystal's structure and ground state.", "r²SCAN puts the magnetic metals Cr, Fe and Co too low in energy beside many of their compounds, so one that has been made can seem unstable, most of all where that element is among its competing phases.", "r²SCAN can give a metal moments that are too large, or that the real one lacks, and can choose the wrong order."], "values": {"anisotropy_constant_MJ_per_m3": 0.76, "anisotropy_energy_meV_per_magnetic_atom": 0.05, "easy_axis": "[1 0 −0.91]", "hard_axis": "b", "direction_is_clear_of_the_k_point_error": true, "anisotropy_field_T": 1.2, "magnetic_hardness_parameter": 0.61, "bound_on_the_energy_product_kJ_per_m3": 504, "spin_magnetisation_T": 1.59, "orbital_moments_μB": {"spins along [1 0 −0.91]": {"Co1": 0.083, "Co2": 0.086, "Ni": 0.047}, "spins along [0.47 0 1]": {"Co1": 0.077, "Co2": 0.08, "Ni": 0.044}}}, "structure": {"cell": {"a": 9.082, "b": 2.459, "c": 5.883, "beta": 104.46}, "sites": [["Co", "4i", 0.0292, 0, 0.3063], ["Co", "4i", 0.3617, 0, 0.9723], ["Ni", "4i", 0.3062, 0, 0.3603]], "relaxed_in": "r²SCAN", "starting_structure": "a calculated one from the Alexandria database"}, "ground_state": {"method": "r²SCAN", "program": "dft", "energy_above_hull_meV_per_atom": 34, "magnetic_order": "ferromagnetic"}, "notes_on_the_results": {"notes": ["Spin–orbit coupling is added to the collinear state by second variation. In r²SCAN the spin moments within atomic spheres are Co1 1.95, Co2 1.93, Ni 0.81 μB. The magnetic atoms are taken to be those of Co1, Co2 and Ni.", "The easiest direction is [1 0 −0.91]. Spins along [0.47 0 1] cost 0.050 meV per magnetic atom more, and along b, the hardest, 0.088. The barrier between the first two is K = 0.76 MJ/m³, to within about 0.02 from the k-points and how they are summed.", "In meV per magnetic atom, the energy along [0.47 0 1] less that along [1 0 −0.91] is made of +0.048 from spin–orbit coupling in second variation with smearing, +0.000 from removing the smearing and +0.003 from the dipolar fields between the atoms (without a sample's shape). Half the change in each element's spin–orbit energy is Co +0.027, Ni +0.020. That splits what two elements cause together equally between them, and would add up to the first part if second order were exact.", "Orbital moments are means over a site's atoms, projected on orthogonalised (Löwdin) atomic orbitals, in second variation, and positive where parallel to the atom's spin.", "The dipolar part is summed over the spin density of the run without spin–orbit coupling. It leaves out each atom's field on itself, taking an atom to be all the points that lie nearest to it.", "In its projected form, r²SCAN sees the spin density only along the direction that is being tested, so a tilt of the spins away from that direction has no exchange field. Symmetry lets the spins cant when they lie along some of these directions. The projected form leaves out the energy of that canting, which can exceed the whole anisotropy, and reverse its sign.", "The finest k-mesh has 6,000 points. The directions' energies are summed on it by tetrahedra, which have no smearing but converge more slowly with the k-mesh. The density, the spin and orbital moments and the elements' shares have a Gaussian smearing of 0.1 eV. The PAW data and the cutoff, of 561 eV, are the defaults of the DFT code.", "The remaining notes are on the crystal's structure and ground state.", "Another structure of this formula, one from Alexandria in space group Cmcm, lies 19 meV per atom below the crystal."]}, "run_times": {"this_property": ["r²SCAN single point (6 atoms, 750 k-points, spin-polarised): 34 s on 4 vCPUs (Intel Xeon).", "NumPy and SciPy, dipolar sum over the spin density: 3 s on 4 vCPUs (Intel Xeon).", "r²SCAN single point with force-theorem magnetic anisotropy, continued from the converged state (6 atoms, 750 k-points, 6,000-point k-mesh for the non-self-consistent bands, spin-polarised): 7.1 min on 4 vCPUs (Intel Xeon).", "Together these used 31 vCPU-minutes."]}}